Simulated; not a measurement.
{"formula": "FeSb2O4", "space_group": "P4_2/mbc", "property": "the electronic and static permittivities, Born charges and optical vibrations at Γ", "method": {"name": "the dielectric response, starting from the crystal as relaxed in HSE06+D3", "program": "our DFT code", "run_in": "HSE06+D3", "as_run": ["Our DFT code calculated the response to a field and the vibrations at Γ by perturbation theory in HSE06+D3, for the relaxed crystal, in its magnetic order. The force constants come from a coarser k-mesh than usual, on which soft polar vibrations come out too soft."], "by_quantity": ["birefringence: HSE06+D3, of the electrons alone, at long wavelengths; in size", "refractive index: HSE06+D3, of the electrons alone, at long wavelengths"], "in_general": "Perturbation theory gives the electronic permittivity and, except in most magnets, the Born charges. Where it can't take the ground state's functional, another stands in. Harmonic vibrations give the ions' part. Against measurements, r²SCAN's electronic permittivity was typically 5% off (HSE06's 2%), at worst 31% high or 66% low, and the top frequency 3%. Across 120 crystals, r²SCAN's static permittivity was typically 4% off below 20, and 21% above. Our DFT code gives the electrons' response and force constants. A repeat uses VASP. Our own scripts take slopes where runs give only forces or Berry phases, impose symmetry and sum rules, find the modes, and apply Gonze and Lee's formulas."}, "notes": ["Our DFT code calculated the response to a field and the vibrations at Γ by perturbation theory in HSE06+D3, for the relaxed crystal, in its magnetic order. The force constants come from a coarser k-mesh than usual, on which soft polar vibrations come out too soft."], "caution": "Some of these results are doubtful; see the notes after them.", "values": {"electronic_permittivity": 4.47, "static_permittivity": null, "refractive_index": 2.114, "birefringence": 0.057, "lowest_optical_vibration_at_Γ_in_cm⁻¹": -88, "highest_vibration_at_Γ_without_the_longitudinal_shift_in_cm⁻¹": 764, "highest_vibration_at_Γ_with_the_longitudinal_shift_in_cm⁻¹": 764}, "structure": {"cell": {"a": 8.554, "c": 5.856}, "sites": [["Fe", "4d", 0, 0.5, 0.25], ["Sb", "8h", 0.1652, 0.1743, 0], ["O", "8g", 0.1785, 0.6785, 0.25], ["O", "8h", 0.143, 0.3993, 0]], "relaxed_in": "HSE06+D3", "starting_structure": "a measured one from the Crystallography Open Database"}, "notes_on_the_results": {"notes": ["Electronic permittivity ε∞, with the ions held: 4.39 in the plane of a and b and 4.63 along c, with a mean of 4.47. Well below the gap and above the vibrations, the mean gives a refractive index of 2.114, and the birefringence is 0.057, with the higher index for a field along c.", "Born charges in e, as means over directions: Fe +2.38 (principal values +2.17, +2.36 and +2.62), Sb +3.18 (principal values +2.40, +3.54 and +3.61), O1 −2.19 (principal values −3.61, −1.93 and −1.03), O2 −2.18 (principal values −3.29, −1.82 and −1.44).", "The static permittivity is too unsure to count as a result. A vibration at Γ is imaginary, at 88i cm⁻¹, so in HSE06+D3 the crystal would distort, unless zero-point motion or heat holds it. The ions' response holds only at a minimum. Moving the atoms along the vibration at 88i cm⁻¹ would lower the space group to C2/c or P2_1/c, or further, depending on how its components are combined. As calculated, the static permittivity would be 9.15 in the plane of a and b and 12.5 along c, with a mean of 10.3.", "Optical vibrations at Γ, without the longitudinal shift, run from 88i to 764 cm⁻¹, and number 81. The lowest one's kinetic energy is 95% O, and the highest one's 93% O. With the field that a long polar wave brings, the polar vibrations reach 742 cm⁻¹ at most, so the highest frequency is still the 764 of one that isn't polar.", "By site, the lowest vibration's kinetic energy is 54% O2 and 41% O1."], "on_the_method": {"caveats": ["The static permittivity is too unsure to count as a result. A vibration at Γ is imaginary, at 88i cm⁻¹, so in HSE06+D3 the crystal would distort, unless zero-point motion or heat holds it.", "D3's coefficients change steeply with this crystal's size, which may have given it a false cell, energy, modulus or magnetic order."]}}, "run_times": {"this_calculation": ["Our DFT code, HSE06+D3 DFPT Γ-point phonons with their ground state (28 atoms, 8 k-points, spin-polarised): 60 min on 32 vCPUs (AMD EPYC).", "Our DFT code, HSE06 single point (28 atoms, 24 k-points, spin-polarised): 68 s on 16 vCPUs (AMD EPYC).", "Our DFT code, HSE06 DFPT permittivity and Born charges with their ground state (28 atoms, 24 k-points, spin-polarised): 35 min on 32 vCPUs (AMD EPYC).", "Together these used 51 vCPU-hours."]}}